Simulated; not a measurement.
{"property": "binding energies and charge levels of a defect pair", "host": "wurtzite GaN", "formula": "GaN", "space_group": "P6_3mc", "defect": "Fe on a site of Ga next to In on a site of Ga", "symbol": "Fe_Ga–In_Ga", "method": "The defects' values and the gaps are calculated by DFT, and not measured. The main ones are the hybrid HSE06's, with r²SCAN's beside them where those were obtained. The program is the DFT code, a plane-wave PAW code, at 420 eV, with one mean-value k-point in each supercell. In every functional the cell is held at r²SCAN's lattice, and the host's sites and the distances between them are r²SCAN's. At each charge r²SCAN relaxed many starts in the small cell (sites, bonds made or broken, spins and random moves), and the best of those in the main cell. HSE06 then relaxed the best few at the charges that might be stable, with further starts where a carrier might settle on one atom. Charged cells have Kumagai and Oba's correction (Phys. Rev. B 89, 195205), by our own code, with the static permittivity. Band edges are the perfect crystal's in the same functional, a hybrid's from a coarse mesh plus r²SCAN's change to a fine one, and they aren't shifted to the measured gap. As a check of the size, r²SCAN's lowest structures were relaxed again in the large cell. There is no spin–orbit coupling, dispersion term or vibrational energy. Each run's spin is collinear and fixed. Open shells with no net spin were tried only on dangling bonds in a covalent crystal, or where some moments had turned over by themselves. Holes on separate anions were mostly tried only with parallel spins, so their net spin is undecided.", "known_error": "Against 60 measured levels of pairs, most of them in Si and none a deep one in an oxide, this method's HSE06 missed by 0.09 eV on average and by at most 0.42, so close levels or spins may be in the wrong order, and 14 of the 60 came out metastable or at or beyond a band's edge. Against 18 measured binding energies HSE06 missed by 0.21 eV on average and by at most 0.74, nearly always binding too strongly. Other functionals' values weren't checked against measurements. Levels in wide-gap oxides and nitrides are probably less sure, since they move with the share of exact exchange. The large cell moved about 95% of r²SCAN's levels and bindings by 0.09 eV or less, though it tends to move a layered host's further. Searching 61 defects again, with three times the random moves, found a lower state in HSE06 for 5 of them, by 0.2 to 0.5 eV, and at 7 of 183 stable charges.", "definitions": "The two parts are nearest neighbours of their kinds of site, and an interstitial lies beside its partner or on an atom beside it. A binding energy is the separate parts' energy less the pair's, so it's positive where they attract. At a fixed charge the parts share it in the cheapest way that their counted states allow, which may leave a hole (h⁺) or an electron (e⁻) to the crystal. At a given Fermi level each has its own stable charge, and electrons come and go at that level. A neutral defect is the lowest of its neutral state and its charged ones with their carriers given to the crystal, at the band's edge or self-trapped. Each charge has the lowest sites, shape and spin that were found for it, so a level may join states on unlike sites. Levels are thermodynamic. Stable charges, structures and unlabelled values are HSE06's. A level at or just beyond an edge is of a localised state, and may lie inside the real gap, above all where HSE06's is too narrow. Another functional's values are for the same charges, from its own valence band, and may lie outside its own gap. They're left out where no such state was obtained in it, or its lowest isn't counted. A state isn't counted if a carrier has over 30% of its weight spread on the far half of the atoms, so shallow, hydrogen-like levels are missing, and such a donor or acceptor shows as charged across the gap. Nor is one in which the host breaks down at an extreme charge, by joining its anions with more holes than the parts bring or by further atoms leaving their sites, though most that have a milder charge's shape do count, as do most pairs with v_O at +2. Such states weren't searched in full. A state's energy is its cell's less the perfect cell's, with its electrons exchanged at the valence band's top and no reservoir for its atoms. Its nearest atoms are in Å from its middle. An atom's moment is the spin in its share of the cell, which can be a neighbour's dangling bond's. A small v is a vacancy.", "notes_with_values_in_HSE06_unless_they_name_another_method": [], "band_gap_eV": {"HSE06": 3.2, "r2SCAN": 2.35}, "binding_energies": {"at_fixed_charge": [{"reaction": "Fe_Ga(0) + In_Ga(0) + h⁺ → Fe_Ga–In_Ga(+1)", "binding_eV": {"HSE06": 0.07}}, {"reaction": "Fe_Ga(0) + In_Ga(0) → Fe_Ga–In_Ga(0)", "binding_eV": {"HSE06": 0.02, "r2SCAN": 0.02, "r2SCAN_in_the_large_cell": 0.02}}, {"reaction": "Fe_Ga(-1) + In_Ga(0) → Fe_Ga–In_Ga(-1)", "binding_eV": {"HSE06": 0.02, "r2SCAN": 0.03, "r2SCAN_in_the_large_cell": 0.03}}], "by_fermi_level_in_HSE06": [{"fermi_level": "the valence band's top", "reaction": "Fe_Ga(0) + In_Ga(0) → Fe_Ga–In_Ga(+1) + e⁻", "binding_eV": {"HSE06": 0.07}}, {"fermi_level": "mid-gap", "reaction": "Fe_Ga(0) + In_Ga(0) → Fe_Ga–In_Ga(0)", "binding_eV": {"HSE06": 0.02}}, {"fermi_level": "the conduction band's bottom", "reaction": "Fe_Ga(-1) + In_Ga(0) → Fe_Ga–In_Ga(-1)", "binding_eV": {"HSE06": 0.02}}], "between_neutral_defects_in_HSE06": {"binding_eV": {"HSE06": 0.02}, "with_their_carriers_in_the_crystal": []}}, "stable_charges_in_HSE06": [1, 0, -1], "charge_transition_levels": [{"transition": "(+1/0)", "above_valence_band_eV": {"HSE06": 0.05, "r2SCAN": 0.07, "r2SCAN_in_the_large_cell": 0.06}, "below_conduction_band_in_HSE06_eV": 3.15}, {"transition": "(0/-1)", "above_valence_band_eV": {"HSE06": 2.75, "r2SCAN": 2.5, "r2SCAN_in_the_large_cell": 2.5}, "below_conduction_band_in_HSE06_eV": 0.44}], "parts_alone": {"Fe_Ga": {"stable_charges_in_HSE06": [0, -1], "charge_transition_levels": [{"transition": "(0/-1)", "above_valence_band_eV": {"HSE06": 2.75, "r2SCAN": 2.51, "r2SCAN_in_the_large_cell": 2.51}, "below_conduction_band_in_HSE06_eV": 0.45}]}, "In_Ga": {"stable_charges_in_HSE06": [0], "charge_transition_levels": []}}, "states": [{"method": "HSE06", "charge": 3, "stable_for_fermi_levels_eV": null, "net_spin_μB": 2, "structure": "One In lies on a 4-fold site of Ga, with 4 N at 2.07 to 2.21 Å. One Fe lies on a 4-fold site of Ga, with 4 N at 1.74 to 1.78 Å. Those two atoms are 3.26 Å apart. Its largest moments, in μB, are 2.23 on Fe.", "energy_eV": {"HSE06": -2510.02}, "of_which_Kumagai_Oba_correction_eV": 1.603}, {"method": "HSE06", "charge": 2, "stable_for_fermi_levels_eV": null, "net_spin_μB": 3, "structure": "One Fe lies on a 4-fold site of Ga, with 4 N at 1.83 to 1.88 Å. One In lies on a 4-fold site of Ga, with 4 N at 2.08 to 2.18 Å. Those two atoms are 3.22 Å apart. Its largest moments, in μB, are 3.30 on Fe.", "energy_eV": {"HSE06": -2510.741}, "of_which_Kumagai_Oba_correction_eV": 0.763}, {"method": "HSE06", "charge": 1, "stable_for_fermi_levels_eV": [0.0, 0.05], "net_spin_μB": 4, "structure": "One Fe lies on a 4-fold site of Ga, with 4 N at 1.89 to 1.94 Å. One In lies on a 4-fold site of Ga, with 4 N at 2.09 to 2.16 Å. Those two atoms are 3.20 Å apart. Its largest moments, in μB, are 3.73 on Fe.", "energy_eV": {"HSE06": -2511.126}, "of_which_Kumagai_Oba_correction_eV": 0.237, "nearest_atoms": ["Fe 0.81 0.47 -1.30", "In -0.81 -0.47 1.30", "N 0.96 0.55 0.58", "N 2.35 -0.49 -1.88", "N 0.76 2.29 -1.89", "N -0.78 -0.45 -1.91", "N -0.80 -2.44 0.63", "N -2.52 0.53 0.63", "N -0.80 -0.46 3.40"]}, {"method": "HSE06", "charge": 0, "stable_for_fermi_levels_eV": [0.05, 2.75], "net_spin_μB": 5, "structure": "One Fe lies on a 4-fold site of Ga, with 4 N at 1.95 to 1.98 Å. One In lies on a 4-fold site of Ga, with 4 N at 2.10 to 2.11 Å. Those two atoms are 3.21 Å apart. Its largest moments, in μB, are 4.12 on Fe, 0.18 on N, 0.17 on N, 0.17 on N and 0.15 on N.", "energy_eV": {"HSE06": -2511.079}, "of_which_Kumagai_Oba_correction_eV": 0, "nearest_atoms": ["Fe -0.81 0.47 -1.31", "In 0.81 -0.47 1.31", "N -0.92 0.53 0.64", "N -0.78 2.32 -1.93", "N -2.41 -0.48 -1.93", "N 0.83 -0.48 -1.89", "N 2.53 0.53 0.63", "N 0.81 -2.45 0.63", "N 0.81 -0.47 3.42"]}, {"method": "HSE06", "charge": -1, "stable_for_fermi_levels_eV": [2.75, 3.2], "net_spin_μB": 4, "structure": "One Fe lies on a 4-fold site of Ga, with 4 N at 2.02 to 2.05 Å. One In lies on a 4-fold site of Ga, with 4 N at 2.08 to 2.11 Å. Those two atoms are 3.18 Å apart. Its largest moments, in μB, are 3.61 on Fe.", "energy_eV": {"HSE06": -2508.327}, "of_which_Kumagai_Oba_correction_eV": 0.087, "nearest_atoms": ["Fe 0.00 -0.92 1.29", "In 0.00 0.92 -1.29", "N 0.00 1.03 0.78", "N -1.67 -1.87 0.58", "N 0.00 -0.89 3.34", "N 1.66 -1.87 0.58", "N 0.00 -1.05 -2.02", "N 1.72 1.93 -2.01", "N -1.71 1.93 -2.01"], "next_state_found": {"method": "HSE06", "higher_by_eV": {"HSE06": 0.03}, "net_spin_μB": 4, "structure": "One Fe lies on a 4-fold site of Ga, with 4 N at 2.03 to 2.05 Å. One In lies on a 4-fold site of Ga, with 4 N at 2.07 to 2.13 Å. Those two atoms are 3.18 Å apart. Its largest moments, in μB, are 3.61 on Fe."}}], "search": {"charges_tried": [-2, -1, 0, 1, 2, 3, 4], "r2SCAN_relaxations_in_the_small_cell": 352, "r2SCAN_relaxations_in_the_main_cell": 25, "HSE06_relaxations": 10}, "host_crystal": {"lattice": "relaxed in r²SCAN", "primitive_cell_Å": ["3.1830 0.0000 0.0000", "-1.5915 2.7566 0.0000", "0.0000 0.0000 5.1833"], "atoms_Å": ["Ga 0.0000 1.8377 0.0001", "Ga 1.5915 0.9189 2.5917", "N 0.0000 1.8377 1.9530", "N 1.5915 0.9189 4.5447"], "static_permittivity_in_r2SCAN_xx_yy_zz": [9.6, 9.6, 10.6], "supercells": {"small": {"atoms": 72, "nearest_image_Å": 9.9}, "main": {"atoms": 156, "nearest_image_Å": 12.6, "matrix": [[3, -1, 1], [-2, -3, 2], [1, -2, -2]], "k_point": [0.23, 0.27, 0.25]}, "large": {"atoms": 312, "nearest_image_Å": 16.4}}}, "run_times": ["search of many r²SCAN relaxations, four at a time, in the small cell, 9 runs (72 atoms): 627 to 2,440 s each on 16 vCPUs (AMD EPYC).", "r²SCAN relaxation, in the main cell, 30 runs: 49 to 472 s each on 8 vCPUs (AMD EPYC, Intel Xeon).", "HSE06 band edges, in the primitive cell (4 atoms): 11 s on 32 vCPUs (AMD EPYC).", "r²SCAN band edges, in the primitive cell, 2 runs (4 atoms): 6 to 9 s each on 32 vCPUs (AMD EPYC).", "HSE06 relaxation, in the main cell, 11 runs: 6 to 21 s each on one H100.", "r²SCAN relaxation, in the large cell: 58 s on 32 vCPUs (AMD EPYC).", "r²SCAN relaxation, in the large cell, 3 runs: 9 to 11 s each on one H100."]}